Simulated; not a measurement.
{"formula": "SrSn3S4", "space_group": "Pm", "property": "effective masses", "method": {"name": "r²SCAN+rVV10 without spin–orbit coupling or phonons, as the bare bands' conductivity masses, averaged over each edge's carriers at 300 K", "program": "The DFT code and BoltzTraP2 26.3.1", "known_error": "In our tests against HSE06 with spin–orbit coupling, r²SCAN's mean masses were 8% off for the electrons of 12 semiconductors and 13% off for the holes of nine, which were mostly too light."}, "notes": ["A carrier's mass is the harmonic mean over directions.", "The distance to the next band is the least at one k-point, among the states within 0.1 eV of the edge.", "Spin–orbit coupling on its heavy atoms can change the masses markedly.", "Coordinates of k are in the reciprocal axes of the conventional cell."], "caution": "The crystal's structure or ground state is in some doubt; see the notes after the results.", "structure": {"cell": {"a": 4.332, "b": 4.044, "c": 11.374, "beta": 92.04}, "sites": [["Sr", "1a", 0, 0, 0], ["Sn", "1a", 0.2075, 0, 0.5103], ["Sn", "1b", 0.5227, 0.5, 0.7302], ["Sn", "1b", 0.7185, 0.5, 0.2417], ["S", "1a", 0.3308, 0, 0.2518], ["S", "1a", 0.9171, 0, 0.7372], ["S", "1b", 0.4901, 0.5, 0.956], ["S", "1b", 0.8238, 0.5, 0.4628]], "relaxed_in": "r²SCAN+rVV10", "starting_structure": "a calculated one from the Open Quantum Materials Database"}, "values": {"electron_mass_mₑ": 0.31, "electron_masses_by_direction_mₑ": {"along b": 0.24, "at 8° from the normal to the bc plane": 0.29, "at 8° from c": 0.46}, "electron_density_of_states_mass_mₑ": 0.53, "effective_density_of_conduction_states_at_300_K_per_cm3": 9.8e+18, "conduction_bottom_at": "near k = (0, 0.38, 0)", "distance_to_the_next_conduction_band_eV": 0.27, "hole_mass_mₑ": 0.33, "hole_masses_by_direction_mₑ": {"along b": 0.21, "at 7° from a": 0.26, "at 7° from the normal to the ab plane": 2.8}, "hole_density_of_states_mass_mₑ": 0.69, "effective_density_of_valence_states_at_300_K_per_cm3": 1.4e+19, "valence_top_at": "near k = (0.49, 0, −0.13)", "distance_to_the_next_valence_band_eV": 0.41}, "ground_state": {"method": "r²SCAN+rVV10", "program": "dft", "energy_above_hull_meV_per_atom": 32, "magnetic_order": "none"}, "notes_on_the_results": {"notes": ["The remaining notes are on the crystal's structure and ground state.", "At its size, the gap in r²SCAN+rVV10 is typically 20 to 40% too narrow, by our tests, and can be under half the real one."]}, "run_times": {"this_property": ["r²SCAN+rVV10 single point with band energies, 3 runs (8 atoms, 50 k-points): from 9 s (bands at 1 k-point) to 20 s (bands at 75 k-points) on 4 vCPUs (AMD EPYC), summing to 43 s.", "r²SCAN+rVV10 single point with band energies, 4 runs (8 atoms, 50 k-points): from 14 s (bands at 235 k-points) to 20 s (bands at 320 k-points) on 16 vCPUs (AMD EPYC), summing to 72 s.", "BoltzTraP2, band interpolation and Boltzmann transport (8 atoms, 4 bands, 575 irreducible k-points): 27 s on 4 vCPUs (Intel Xeon).", "Together these used 24 vCPU-minutes."]}}